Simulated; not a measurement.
{"material": "amorphous La₀.₆Zr₀.₄O₁.₇ on SiGe₃", "family": "amorphous insulators on silicon, germanium and other cubic channels", "design": {"channel": "SiGe3", "host": "La", "guest": "Zr", "share": 0.4, "nitrogen": 0}, "what": "one cell of amorphous La₀.₆Zr₀.₄O₁.₇", "formula": "La22Zr15O63", "method": "Quenched from the melt with the learned potential PET-MAD, which also gave the vibrations, and relaxed with its cell in r²SCAN (our DFT code). The gap with vibrations is from one snapshot, so its difference from the gap at rest is noisy. A gap is at Γ. It passes over one filled level for every 20 anions, and up to as many empty ones that are spread over fewer than ten atoms. The optical permittivity is from r²SCAN in VASP.", "check_against_measurements": {"summary": "This method failed its check, against internal photoemission from one group on 12 channels and photoemission from seven groups on silicon. Between channels, a change in the insulator's conduction edge over the channel's valence edge was 0.68 eV off (root mean square), where 0.5 was allowed and predicting no change gives 0.70. A change of insulator was 0.69 eV off for electrons, against 0.64, and 0.87 for holes, against 0.92. Without silica, both were about twice as far off as predicting no change. Against internal photoemission, the conduction edges of insulators other than silica lay 0.5 eV too low on silicon, on average, and 0.5 eV too high on germanium. Barriers for holes were 0.7 eV too high on average, and Al₂O₃'s and HfO₂'s on silicon 0.9 to 2.3 eV too high. Nine of the alloy channels weren't compared, SiGe among them. The channel's gap, which the barrier for electrons subtracts, is unchecked, as are the density, the permittivity and the bonds.", "properties": {}}, "caveats": ["By our own rule, a cell is partly crystallised if its cations' strongest Bragg peak is over half a perfect crystal's. Glassy ones have 0.15 to 0.4 of it, and some lie between.", "The hybrid's gaps of these glasses can miss those of real films by about 2 eV either way. Silica's is 9.9 eV against a measured 8.9 (Afanas'ev and Stesmans, 2000)."], "quench_ps": 13.8, "partly_crystallised": false, "density_g_cm3": 5.721, "optical_permittivity_zz": 4.239, "gap_ev": {"r2scan": 4.238, "hse06": 5.31, "dielectric_dependent_pbe0": 5.939, "dielectric_dependent_pbe0_with_vibrations": 5.66}, "cations": {"La": {"anions_around": 6.955, "median_bond_angstrom": 2.491}, "Zr": {"anions_around": 5.933, "median_bond_angstrom": 2.095}}, "largest_force_left_ev_angstrom": 0.037, "structure_from_learned_potential": {"lattice_angstrom": [[11.561, 0.0, 0.0], [0.0, 11.561, 0.0], [0.0, 0.0, 11.561]], "sites_fractional": [["O", 0.0451, 0.88, 0.8878], ["La", 0.059, 0.4466, 0.3783], ["La", 0.313, 0.257, 0.3467], ["La", 0.1049, 0.4107, 0.0214], ["O", 0.9765, 0.1086, 0.5449], ["O", 0.7408, 0.4144, 0.8745], ["O", 0.4564, 0.9235, 0.2521], ["La", 0.8005, 0.7211, 0.4382], ["La", 0.0585, 0.0898, 0.8627], ["Zr", 0.5782, 0.3429, 0.8083], ["O", 0.9402, 0.7415, 0.0464], ["O", 0.8595, 0.521, 0.3183], ["La", 0.3474, 0.089, 0.6792], ["Zr", 0.5609, 0.8802, 0.7105], ["O", 0.6972, 0.9591, 0.7899], ["O", 0.8155, 0.587, 0.5813], ["O", 0.7887, 0.1752, 0.2305], ["O", 0.4298, 0.3882, 0.4754], ["La", 0.3162, 0.4282, 0.6704], ["O", 0.1137, 0.4085, 0.5844], ["Zr", 0.3059, 0.9037, 0.3381], ["La", 0.7912, 0.1164, 0.6838], ["O", 0.6163, 0.5848, 0.4142], ["O", 0.2648, 0.4902, 0.3454], ["O", 0.3762, 0.9408, 0.49], ["Zr", 0.6887, 0.4919, 0.2812], ["O", 0.4952, 0.4969, 0.7725], ["Zr", 0.9193, 0.6115, 0.166], ["O", 0.1831, 0.702, 0.9959], ["La", 0.7914, 0.9775, 0.1614], ["O", 0.2464, 0.2021, 0.5312], ["O", 0.6878, 0.3683, 0.655], ["Zr", 0.0969, 0.8464, 0.0463], ["O", 0.9948, 0.9522, 0.151], ["O", 0.5988, 0.0991, 0.1031], ["O", 0.0007, 0.0746, 0.3161], ["O", 0.8265, 0.0627, 0.9754], ["La", 0.6166, 0.5931, 0.6336], ["O", 0.2547, 0.0661, 0.2511], ["O", 0.3999, 0.8038, 0.0534], ["O", 0.3026, 0.4822, 0.0509], ["Zr", 0.031, 0.9337, 0.5988], ["Zr", 0.8796, 0.1723, 0.3998], ["O", 0.1936, 0.2338, 0.7619], ["O", 0.9379, 0.3158, 0.4623], ["O", 0.4564, 0.2695, 0.6991], ["La", 0.8403, 0.8431, 0.8715], ["O", 0.5124, 0.1534, 0.36], ["O", 0.1269, 0.2793, 0.2479], ["La", 0.2624, 0.6381, 0.1811], ["O", 0.3494, 0.7247, 0.3605], ["O", 0.1538, 0.0225, 0.6851], ["Zr", 0.0275, 0.888, 0.3246], ["O", 0.1792, 0.0188, 0.0311], ["O", 0.5496, 0.0429, 0.6234], ["O", 0.9159, 0.8896, 0.463], ["O", 0.4919, 0.5488, 0.2313], ["O", 0.9527, 0.7358, 0.2955], ["O", 0.1762, 0.8294, 0.2201], ["La", 0.8141, 0.2778, 0.0148], ["O", 0.7339, 0.6285, 0.1625], ["O", 0.6003, 0.7283, 0.8003], ["O", 0.6273, 0.8065, 0.5664], ["O", 0.0457, 0.4704, 0.8486], ["O", 0.4436, 0.301, 0.1963], ["La", 0.7272, 0.5885, 0.9542], ["Zr", 0.4241, 0.5491, 0.4005], ["La", 0.5781, 0.2601, 0.5276], ["Zr", 0.0988, 0.1199, 0.1729], ["O", 0.4937, 0.32, 0.9554], ["La", 0.0773, 0.6645, 0.8176], ["Zr", 0.0923, 0.2357, 0.6163], ["O", 0.9473, 0.2376, 0.7424], ["La", 0.8861, 0.4471, 0.7092], ["O", 0.0815, 0.5442, 0.1887], ["La", 0.5624, 0.7553, 0.167], ["O", 0.1517, 0.896, 0.4463], ["O", 0.6679, 0.3376, 0.3596], ["La", 0.2814, 0.7591, 0.5856], ["O", 0.6952, 0.8556, 0.2986], ["O", 0.4745, 0.0146, 0.8848], ["La", 0.4047, 0.6813, 0.8801], ["O", 0.6564, 0.3822, 0.1342], ["O", 0.8618, 0.6483, 0.8156], ["O", 0.6795, 0.193, 0.85], ["O", 0.2613, 0.6151, 0.7471], ["O", 0.9174, 0.9697, 0.7271], ["O", 0.4135, 0.6038, 0.5653], ["Zr", 0.6032, 0.2288, 0.2296], ["O", 0.5335, 0.5884, 0.0092], ["O", 0.3909, 0.843, 0.7293], ["O", 0.7386, 0.1171, 0.4816], ["La", 0.385, 0.0018, 0.0713], ["Zr", 0.4679, 0.4343, 0.0784], ["La", 0.578, 0.9657, 0.4291], ["O", 0.0836, 0.7725, 0.6433], ["O", 0.6785, 0.8773, 0.0244], ["O", 0.8982, 0.4674, 0.0602], ["O", 0.0264, 0.2153, 0.0358], ["Zr", 0.6369, 0.0453, 0.9345]]}, "structure_after_r2scan": {"lattice_angstrom": [[11.558, 0.131, 0.092], [0.131, 11.317, 0.154], [0.092, 0.154, 12.058]], "sites_fractional": [["O", 0.0519, 0.8819, 0.8974], ["La", 0.0418, 0.4272, 0.3724], ["La", 0.3175, 0.2583, 0.3467], ["La", 0.096, 0.4193, 0.0288], ["O", 0.9771, 0.127, 0.5535], ["O", 0.7404, 0.4226, 0.8707], ["O", 0.4631, 0.9324, 0.2377], ["La", 0.8041, 0.722, 0.434], ["La", 0.0475, 0.0977, 0.8802], ["Zr", 0.5814, 0.349, 0.8044], ["O", 0.9119, 0.7699, 0.0588], ["O", 0.8529, 0.5373, 0.3199], ["La", 0.3551, 0.0919, 0.7193], ["Zr", 0.5737, 0.8823, 0.6955], ["O", 0.6889, 0.9665, 0.7874], ["O", 0.8145, 0.588, 0.5835], ["O", 0.7477, 0.0943, 0.2885], ["O", 0.4349, 0.3966, 0.4841], ["La", 0.3275, 0.4412, 0.6593], ["O", 0.0586, 0.3961, 0.5826], ["Zr", 0.3157, 0.8959, 0.3282], ["La", 0.7977, 0.132, 0.696], ["O", 0.6164, 0.5826, 0.4111], ["O", 0.2706, 0.4882, 0.3451], ["O", 0.3946, 0.9095, 0.469], ["Zr", 0.6864, 0.4853, 0.2821], ["O", 0.4946, 0.5042, 0.7598], ["Zr", 0.9094, 0.6203, 0.1697], ["O", 0.1435, 0.686, 0.0177], ["La", 0.787, 0.9458, 0.1544], ["O", 0.2496, 0.2383, 0.5385], ["O", 0.6899, 0.3582, 0.6589], ["Zr", 0.0813, 0.8489, 0.0564], ["O", 0.9918, 0.9662, 0.1605], ["O", 0.6479, 0.1227, 0.0879], ["O", 0.0212, 0.0787, 0.3247], ["O", 0.84, 0.0524, 0.9545], ["La", 0.6202, 0.5903, 0.6205], ["O", 0.2559, 0.063, 0.2495], ["O", 0.3869, 0.7975, 0.0486], ["O", 0.3054, 0.4732, 0.0604], ["Zr", 0.0327, 0.9383, 0.5959], ["Zr", 0.8732, 0.1361, 0.4087], ["O", 0.1931, 0.2161, 0.7741], ["O", 0.9046, 0.2967, 0.3724], ["O", 0.456, 0.2763, 0.7064], ["La", 0.844, 0.8525, 0.8665], ["O", 0.5056, 0.1525, 0.3687], ["O", 0.1404, 0.2857, 0.2371], ["La", 0.2516, 0.6276, 0.1811], ["O", 0.3746, 0.7192, 0.3163], ["O", 0.1693, 0.0198, 0.6554], ["Zr", 0.0367, 0.8939, 0.3251], ["O", 0.1724, 0.0247, 0.037], ["O", 0.5316, 0.0431, 0.6187], ["O", 0.9205, 0.9087, 0.4585], ["O", 0.5041, 0.5271, 0.2337], ["O", 0.9431, 0.7549, 0.2862], ["O", 0.1769, 0.8298, 0.2161], ["La", 0.799, 0.2745, 0.0044], ["O", 0.7269, 0.6231, 0.1581], ["O", 0.6074, 0.725, 0.7883], ["O", 0.6404, 0.8072, 0.5598], ["O", 0.0624, 0.4722, 0.8489], ["O", 0.4472, 0.2774, 0.1875], ["La", 0.7333, 0.5957, 0.956], ["Zr", 0.426, 0.5529, 0.3958], ["La", 0.5744, 0.2527, 0.5318], ["Zr", 0.1008, 0.1274, 0.1773], ["O", 0.5073, 0.3302, 0.9537], ["La", 0.0891, 0.6708, 0.8242], ["Zr", 0.1023, 0.2275, 0.629], ["O", 0.9509, 0.2411, 0.7574], ["La", 0.9012, 0.4562, 0.7172], ["O", 0.0664, 0.5405, 0.2018], ["La", 0.5458, 0.743, 0.1713], ["O", 0.1628, 0.8809, 0.4394], ["O", 0.6574, 0.3291, 0.357], ["La", 0.2852, 0.7836, 0.5978], ["O", 0.6881, 0.8342, 0.2971], ["O", 0.464, 0.0454, 0.901], ["La", 0.4228, 0.6848, 0.8753], ["O", 0.6686, 0.3667, 0.1425], ["O", 0.8778, 0.6534, 0.8221], ["O", 0.681, 0.1969, 0.8525], ["O", 0.274, 0.6282, 0.751], ["O", 0.9255, 0.9695, 0.7241], ["O", 0.4028, 0.6182, 0.5502], ["Zr", 0.6082, 0.2153, 0.2372], ["O", 0.5355, 0.585, 0.0114], ["O", 0.4036, 0.861, 0.7355], ["O", 0.7355, 0.1139, 0.5141], ["La", 0.3711, 0.9984, 0.0719], ["Zr", 0.4712, 0.4251, 0.0825], ["La", 0.5876, 0.9653, 0.4184], ["O", 0.085, 0.7761, 0.6453], ["O", 0.6616, 0.8792, 0.0161], ["O", 0.8973, 0.4868, 0.0541], ["O", 0.0143, 0.2225, 0.0439], ["Zr", 0.6317, 0.0454, 0.9358]]}, "run_times": ["r²SCAN and HSE06 on the channel's crystal in our DFT code (8 atoms): 227 s on 16 vCPUs (AMD EPYC).", "melt, quench and vibrations of the glass with PET-MAD, 6 runs (100 atoms): 2,197 to 2,716 s each on 4 vCPUs (AMD EPYC).", "r²SCAN relaxation of the glass in our DFT code, 6 runs (100 atoms): 167 to 1,066 s each on 16 vCPUs (AMD EPYC, Intel Xeon).", "levels of the glass in our DFT code, once with HSE06 and twice with dielectric-dependent PBE0, 6 runs (100 atoms): 274 to 711 s each on 16 vCPUs (AMD EPYC, Intel Xeon).", "melt and quench of the insulator on the channel with PET-MAD, 10 runs (212 atoms): 461 to 1,265 s each on 16 vCPUs (AMD EPYC, Intel Xeon).", "r²SCAN relaxation of the stack in our DFT code, 10 runs (212 atoms): 205 to 737 s each on 16 vCPUs (AMD EPYC, Intel Xeon)."]}